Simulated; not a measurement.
{"material": "amorphous As₃₁Sb₁₅Si₁₃Te₄₁", "family": "chalcogenide glasses", "design": {"Ge": 0, "As": 31, "Sb": 15, "Si": 13, "Ga": 0, "chalcogens": {"Te": 100}}, "nominal_atomic_percent": {"As": 31, "Sb": 15, "Si": 13, "Te": 41.0}, "method": "One small cell of this glass, which a learned potential quenched from the melt. r²SCAN-D3 in the DFT code relaxed the atoms without spin, in a cell whose volume the potential had set, and HSE06 was run on the result. A gap lies between a cell's highest filled and lowest empty levels at Γ. The gap without tail states leaves about four orbitals per hundred atoms out of each band. The formation energy is from the elements' crystals, with no correction. The quench is many orders of magnitude faster than any real melt's, and the glass has no hydrogen or pores, so a deposited film may be denser or lighter. This composition may crystallise or unmix when it is really melted. In tests r²SCAN-D3 lowered the potential's resting cells by 20 to 75 meV/atom, so the potential's structures are approximate. No glass with Sb and without Ge was compared with measurements. In such selenides this potential has given Sb four Se at 2.72 Å, where measured Ge–Ga–Sb–Se glasses have three at 2.58 Å, so this network may be its artefact.", "check_against_measurements": "None of these values has been checked against measurements.", "atoms_in_the_cell": {"As": 24, "Sb": 12, "Si": 10, "Te": 32}, "shows_crystalline_order": false, "formation_energy_ev_per_atom": 0.067, "r2scan_gap_ev": 0.461, "r2scan_gap_without_tail_states_ev": 1.036, "hse06_gap_ev": 0.678, "hse06_gap_without_tail_states_ev": 1.366, "relaxation": {"converged": true, "steps": 16, "energy_change_ev": -1.689, "largest_force_left_ev_per_angstrom": 0.049}, "structure_from_the_learned_potential": {"cubic_cell_side_angstrom": 13.539, "positions_angstrom": {"As": [[9.878, 13.336, 7.894], [9.686, 0.851, 5.638], [4.865, 0.373, 12.963], [0.086, 11.81, 2.701], [6.462, 13.233, 5.261], [13.071, 2.158, 9.441], [10.964, 3.939, 5.824], [5.903, 2.986, 10.816], [7.46, 1.831, 6.061], [13.346, 13.289, 9.77], [11.523, 12.959, 11.513], [10.362, 2.863, 1.141], [3.686, 8.275, 13.296], [5.766, 7.321, 2.826], [13.484, 10.296, 11.16], [1.112, 11.941, 4.918], [6.077, 12.607, 11.202], [8.658, 12.539, 4.354], [10.139, 7.724, 7.143], [10.001, 1.367, 11.272], [11.656, 9.487, 9.656], [7.261, 9.74, 5.386], [12.739, 10.39, 7.579], [8.053, 0.286, 2.34]], "Sb": [[0.098, 1.076, 2.162], [3.769, 4.548, 0.391], [10.901, 9.882, 5.718], [1.959, 10.458, 1.297], [7.35, 11.763, 0.689], [8.749, 5.048, 11.559], [7.047, 7.994, 0.537], [3.922, 11.01, 10.505], [3.01, 1.539, 7.428], [3.247, 6.925, 2.04], [7.763, 2.962, 3.619], [3.281, 0.022, 4.823]], "Si": [[7.769, 7.89, 6.812], [13.285, 4.236, 6.402], [10.026, 6.109, 5.4], [2.489, 5.749, 6.924], [5.361, 9.409, 3.881], [0.467, 2.175, 7.256], [12.15, 12.67, 7.797], [1.594, 7.604, 12.441], [11.494, 2.746, 12.57], [10.725, 1.79, 9.028]], "Te": [[8.735, 7.759, 10.764], [13.184, 8.907, 13.488], [4.155, 4.23, 7.982], [6.828, 2.213, 13.233], [6.541, 7.732, 9.025], [0.292, 5.888, 8.216], [11.588, 5.112, 11.728], [1.51, 4.951, 4.709], [2.899, 1.694, 2.594], [9.786, 3.974, 8.213], [10.529, 0.235, 1.431], [2.949, 9.259, 4.757], [8.974, 9.745, 1.725], [0.254, 1.663, 12.917], [4.949, 6.252, 11.993], [10.817, 6.926, 3.133], [8.468, 5.603, 0.833], [6.515, 11.487, 7.225], [1.263, 5.115, 12.628], [6.49, 0.848, 9.317], [5.097, 3.648, 3.707], [12.397, 3.708, 2.582], [7.49, 5.754, 5.434], [12.961, 0.452, 5.662], [3.897, 7.863, 6.967], [2.645, 12.153, 8.271], [3.508, 2.041, 11.409], [9.847, 11.249, 10.378], [2.253, 12.143, 12.554], [4.992, 11.372, 2.273], [1.622, 8.553, 10.079], [12.851, 8.4, 4.317]]}}, "structure_relaxed_by_dft": {"cubic_cell_side_angstrom": 13.539, "positions_angstrom": {"As": [[9.997, 13.52, 7.86], [9.73, 0.954, 5.567], [5.042, 0.399, 12.778], [0.47, 11.491, 2.572], [6.462, 13.038, 5.654], [13.193, 2.147, 9.344], [10.904, 3.917, 5.753], [5.838, 3.193, 10.811], [7.442, 1.785, 6.109], [13.51, 13.298, 9.642], [11.78, 13.033, 11.471], [10.217, 2.641, 1.284], [3.768, 8.27, 13.168], [5.423, 7.217, 3.159], [0.133, 10.271, 10.755], [1.63, 11.944, 4.679], [6.347, 12.836, 10.964], [8.611, 12.437, 4.583], [10.158, 7.689, 7.089], [10.056, 1.278, 11.217], [11.695, 9.462, 9.504], [7.134, 9.628, 5.494], [12.786, 10.405, 7.449], [7.957, 0.059, 2.523]], "Sb": [[13.444, 0.75, 2.077], [3.681, 4.634, 0.393], [10.899, 9.81, 5.661], [2.275, 10.566, 0.916], [6.969, 11.603, 1.015], [8.527, 5.278, 11.953], [6.843, 8.032, 1.01], [4.213, 11.351, 10.168], [2.974, 1.616, 7.287], [3.07, 7.076, 1.913], [7.361, 2.722, 3.586], [3.573, 0.586, 4.522]], "Si": [[7.79, 7.793, 6.925], [13.232, 4.272, 6.286], [9.955, 6.102, 5.309], [2.348, 5.68, 6.876], [5.024, 9.263, 4.296], [0.428, 2.209, 7.114], [12.239, 12.683, 7.717], [1.718, 7.582, 12.204], [11.307, 2.719, 12.708], [10.848, 1.925, 9.049]], "Te": [[8.772, 7.963, 11.111], [13.343, 9.063, 13.109], [4.224, 4.265, 7.777], [6.824, 2.379, 13.106], [6.702, 7.913, 9.256], [0.174, 5.951, 8.14], [11.412, 5.185, 12.228], [1.469, 4.995, 4.605], [2.518, 1.753, 2.184], [9.998, 4.183, 8.336], [10.346, 0.014, 1.454], [2.735, 9.504, 5.348], [8.824, 9.673, 2.13], [0.077, 1.686, 12.864], [4.968, 6.131, 11.91], [10.686, 6.913, 2.985], [8.097, 5.554, 1.242], [6.94, 11.247, 7.564], [1.241, 5.139, 12.472], [6.701, 1.21, 9.243], [4.784, 3.423, 3.798], [12.209, 3.489, 2.709], [7.473, 5.652, 5.62], [13.046, 0.418, 5.595], [4.176, 7.351, 7.006], [2.93, 12.297, 7.859], [3.547, 2.016, 11.333], [10.032, 11.194, 10.505], [2.382, 12.337, 12.196], [4.728, 11.366, 2.742], [1.853, 8.478, 9.841], [12.767, 8.23, 4.296]]}}, "run_times": ["a learned potential's quench at 0.5 K/ps in LAMMPS, 4 melts to a run, 4 runs (400 atoms): 4,798 to 4,850 s each on 4 vCPUs (AMD EPYC).", "a learned potential's quench of 6 small cells in LAMMPS (78 atoms): 262 s on 4 vCPUs (AMD EPYC).", "r²SCAN-D3 relaxation, 6 runs (78 to 83 atoms): 118 to 319 s each on 16 vCPUs (AMD EPYC).", "r²SCAN-D3 single point, 6 runs (78 to 83 atoms): 8 to 22 s each on 16 vCPUs (AMD EPYC, Intel Xeon).", "HSE06 single point, 6 runs (78 to 83 atoms): 31 to 44 s each on 16 vCPUs (AMD EPYC)."]}